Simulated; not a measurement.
{"material": "amorphous SiO₂ on monolayer MoSe₂", "family": "amorphous insulators on monolayer channels", "design": {"channel": "MoSe2", "host": "Si", "guest": null, "share": 0.1, "nitrogen": 0}, "what": "one periodic stack of amorphous SiO₂ and monolayer MoSe₂, with two interfaces", "formula": "Mo12H8O96Se24Si46", "method": "A stack is periodic, with one perfect trigonal prismatic sheet of 12 formula units between the two faces of a film of the insulator. The film was melted and quenched alone by the learned potential PET-MAD, with every mass set to 25 u, and four hydrogens on each face, which extra anions balance (two H₂O in an oxide). Restraints kept it within 21 Å, the anions apart, and each hydrogen on an anion near its face. That potential, with D3's dispersion, laid the sheet on the film and set the stack's height. Then r²SCAN+rVV10 relaxed its atoms for up to about eight steps at Γ, and r²SCAN at one other k-point lined up the sheet and the film's middle by the potentials at their atoms. The insulator's edges are medians over 6 cells of the glass alone, which PET-MAD quenched and r²SCAN relaxed. They are from PBE0 with 1/ε∞ of exact exchange, in one snapshot of PET-MAD's zero-point and 300 K vibrations. The sheet is cut from the 2H crystal, as r²SCAN+rVV10 relaxes that. Its edges are the free sheet's in HSE06, each moved as spin–orbit coupling moves r²SCAN's. The code is our DFT code, but for the crystal, the spin–orbit shifts and the glass's ε∞, which are VASP's.", "check_against_measurements": {"summary": "This method failed its check, against 20 barriers for holes by photoemission on MoS₂ and WS₂ of one or more layers. A change of insulator was 1.31 eV off (root mean square), where 0.5 was allowed and predicting no change gives 1.28. The values were 1.0 eV off, and the worst, one each of TiO₂ and ZnO, 2.5 eV. Three changes of channel on silica were 0.95 eV off, against 0.57. Six conduction edges by internal photoemission were from 0.4 eV too low to 1.4 eV too high. These figures are from before hydrogen was tethered to the anions in the melt. The channel's gap, which the barrier for electrons subtracts, is unchecked, as are the density, the permittivity and the bonds.", "properties": {}}, "caveats": ["The barriers rest on the dipoles of the film's faces, which the potential and the assumed amount of hydrogen set, and the standard errors leave that out. The potential feels no long-range field, and nothing keeps a film unpolarised. So a stack's barriers are for the film's middle, between faces whose own can differ by 2 eV. An insulator that is grown on a sheet may meet it quite differently, and its screening of the sheet's gap isn't included.", "A stack has a gap if r²SCAN gives it over 0.3 eV at its one k-point. The others are averaged in, and the mean is unsound if they are the majority.", "By our own rule, a cell is partly crystallised if its cations' strongest Bragg peak is over half a perfect crystal's. Glassy ones have 0.15 to 0.4 of it, and some lie between.", "The hybrid's gaps of these glasses can miss those of real films by about 2 eV either way. Silica's is 9.9 eV against a measured 8.9 (Afanas'ev and Stesmans, 2000).", "The quick quench leaves defects in some films, such as molecules of water, or silicon with under four anions."], "this_stack": {"electron_barrier_ev": 2.936, "hole_barrier_ev": 5.094, "r2scan_gap_at_one_k_point_ev": 1.99}, "mean_of_all_stacks": {"electron_barrier_ev": 2.785, "hole_barrier_ev": 5.245, "percent_with_a_gap": 93.75}, "partly_crystallised": false, "strongest_bragg_peak_of_the_cations": 0.183, "closest_pair_across_without_hydrogen": {"atoms": "Se–Si", "angstrom": 2.58}, "hydrogens_on_no_anion": 0, "oxygens_with_two_or_more_hydrogens": 1, "silicons_with_under_four_anions": 1, "quench_ps": 14.1, "structure_from_learned_potential": {"lattice_angstrom": [[11.46, 0.0, 0.0], [-5.73, 9.924, 0.0], [0.0, 0.0, 27.987]], "sites_fractional": [["Mo", 0.1517, 0.6558, 0.0552], ["Se", 0.8178, 0.3211, 0.9972], ["Se", 0.8177, 0.3216, 0.1153], ["Mo", 0.3172, 0.9877, 0.0554], ["Se", 0.984, 0.6541, 0.9963], ["Se", 0.9853, 0.6556, 0.1147], ["Mo", 0.1503, 0.1535, 0.0567], ["Se", 0.817, 0.821, 0.9964], ["Se", 0.8178, 0.8211, 0.1148], ["Mo", 0.3175, 0.4881, 0.0565], ["Se", 0.9847, 0.1548, 0.9971], ["Se", 0.9829, 0.1535, 0.1149], ["Mo", 0.4843, 0.8218, 0.0555], ["Se", 0.1514, 0.4877, 0.9968], ["Se", 0.1516, 0.4907, 0.1146], ["Mo", 0.4844, 0.3206, 0.0571], ["Se", 0.1507, 0.9888, 0.9964], ["Se", 0.1501, 0.9858, 0.1147], ["Mo", 0.6513, 0.6545, 0.056], ["Se", 0.317, 0.3196, 0.9991], ["Se", 0.3174, 0.3215, 0.1161], ["Mo", 0.8168, 0.9873, 0.0558], ["Se", 0.4844, 0.6543, 0.9971], ["Se", 0.4847, 0.6557, 0.1151], ["Mo", 0.6507, 0.1539, 0.0564], ["Se", 0.3183, 0.8224, 0.9959], ["Se", 0.3176, 0.8217, 0.1142], ["Mo", 0.8179, 0.4882, 0.0562], ["Se", 0.4852, 0.1557, 0.9971], ["Se", 0.4827, 0.1522, 0.1153], ["Mo", 0.9841, 0.8212, 0.0554], ["Se", 0.6504, 0.4867, 0.9974], ["Se", 0.6518, 0.4885, 0.1157], ["Mo", 0.9846, 0.3217, 0.0561], ["Se", 0.6509, 0.9887, 0.9966], ["Se", 0.6502, 0.9869, 0.115], ["Si", 0.1595, 0.9546, 0.6709], ["O", 0.911, 0.185, 0.2856], ["O", 0.4544, 0.0088, 0.4574], ["O", 0.9532, 0.315, 0.3664], ["O", 0.6111, 0.7009, 0.4923], ["Si", 0.0071, 0.0951, 0.4697], ["O", 0.4638, 0.9429, 0.6315], ["O", 0.1963, 0.867, 0.4752], ["Si", 0.6397, 0.0309, 0.8284], ["O", 0.2543, 0.5126, 0.6912], ["Si", 0.5333, 0.6824, 0.5435], ["Si", 0.1037, 0.4372, 0.3538], ["O", 0.3041, 0.4496, 0.9023], ["O", 0.7457, 0.1025, 0.7846], ["Si", 0.4015, 0.0852, 0.2292], ["O", 0.57, 0.5581, 0.4115], ["O", 0.4442, 0.9281, 0.7289], ["O", 0.0576, 0.5433, 0.7233], ["O", 0.0527, 0.6009, 0.5178], ["O", 0.0624, 0.786, 0.3641], ["O", 0.8322, 0.4792, 0.7642], ["O", 0.8605, 0.9962, 0.447], ["O", 0.0457, 0.7975, 0.6775], ["O", 0.7096, 0.4548, 0.4492], ["Si", 0.3083, 0.5173, 0.4819], ["O", 0.6439, 0.8128, 0.4047], ["Si", 0.9398, 0.672, 0.6447], ["O", 0.5126, 0.8835, 0.8132], ["O", 0.4517, 0.0428, 0.5515], ["O", 0.949, 0.7877, 0.4476], ["O", 0.6498, 0.0121, 0.5033], ["O", 0.2377, 0.6668, 0.8838], ["O", 0.115, 0.5807, 0.3644], ["O", 0.0999, 0.1871, 0.4261], ["Si", 0.4583, 0.4711, 0.7732], ["O", 0.6119, 0.1969, 0.7479], ["O", 0.395, 0.1585, 0.7926], ["O", 0.2952, 0.6833, 0.7651], ["Si", 0.6889, 0.7369, 0.783], ["O", 0.6812, 0.2338, 0.4114], ["O", 0.2309, 0.7847, 0.3033], ["Si", 0.3261, 0.7913, 0.2594], ["Si", 0.0944, 0.7129, 0.5584], ["O", 0.7869, 0.1019, 0.5778], ["O", 0.3767, 0.5688, 0.5346], ["Si", 0.1566, 0.0809, 0.2697], ["Si", 0.5465, 0.0718, 0.5046], ["O", 0.7372, 0.0268, 0.8701], ["Si", 0.0144, 0.4491, 0.5069], ["O", 0.4514, 0.7763, 0.2787], ["O", 0.0773, 0.2432, 0.6993], ["O", 0.2713, 0.7369, 0.6758], ["Si", 0.5539, 0.212, 0.7996], ["O", 0.0511, 0.3463, 0.212], ["O", 0.6128, 0.6514, 0.5851], ["O", 0.2549, 0.801, 0.5681], ["Si", 0.8394, 0.1894, 0.3352], ["Si", 0.3567, 0.9434, 0.5935], ["Si", 0.1088, 0.1837, 0.6498], ["Si", 0.558, 0.6793, 0.4372], ["O", 0.0369, 0.1989, 0.6036], ["O", 0.3179, 0.3795, 0.7468], ["Si", 0.7958, 0.9367, 0.3955], ["O", 0.6323, 0.3929, 0.3592], ["O", 0.3176, 0.3872, 0.4636], ["O", 0.4664, 0.1448, 0.3487], ["Si", 0.0761, 0.0788, 0.8419], ["O", 0.9622, 0.9842, 0.8839], ["O", 0.5715, 0.444, 0.7478], ["Si", 0.7299, 0.1601, 0.7333], ["Si", 0.3269, 0.1394, 0.3644], ["Si", 0.8406, 0.9787, 0.8497], ["O", 0.2151, 0.4193, 0.3828], ["O", 0.0802, 0.0329, 0.6558], ["O", 0.8092, 0.6309, 0.3772], ["Si", 0.2612, 0.0152, 0.7796], ["Si", 0.4295, 0.852, 0.6783], ["O", 0.7346, 0.8312, 0.8297], ["O", 0.2706, 0.3027, 0.6521], ["O", 0.9825, 0.1747, 0.5118], ["O", 0.5744, 0.1235, 0.8411], ["Si", 0.6988, 0.9592, 0.5493], ["Si", 0.9428, 0.2082, 0.5635], ["O", 0.1496, 0.2176, 0.2626], ["O", 0.4286, 0.424, 0.8278], ["O", 0.7152, 0.2156, 0.3232], ["O", 0.9558, 0.0825, 0.8112], ["Si", 0.3078, 0.934, 0.434], ["O", 0.2943, 0.8231, 0.3951], ["O", 0.5283, 0.7899, 0.6834], ["Si", 0.0591, 0.2897, 0.264], ["O", 0.3998, 0.6371, 0.4434], ["O", 0.7561, 0.6428, 0.7941], ["Si", 0.2441, 0.317, 0.4136], ["Si", 0.9324, 0.7756, 0.3901], ["O", 0.7609, 0.8746, 0.6447], ["O", 0.0787, 0.0175, 0.4923], ["O", 0.5355, 0.2156, 0.2276], ["Si", 0.0602, 0.8696, 0.4886], ["Si", 0.2159, 0.6163, 0.7147], ["O", 0.714, 0.0415, 0.6968], ["O", 0.7968, 0.8897, 0.5548], ["Si", 0.6249, 0.248, 0.3596], ["O", 0.0286, 0.8038, 0.5413], ["O", 0.6363, 0.3652, 0.8215], ["Si", 0.8972, 0.4607, 0.716], ["O", 0.15, 0.4672, 0.4819], ["O", 0.7403, 0.8357, 0.7369], ["Si", 0.1743, 0.7405, 0.3567], ["O", 0.8467, 0.7168, 0.6161], ["O", 0.193, 0.2201, 0.8618], ["O", 0.8935, 0.8866, 0.3701], ["O", 0.2697, 0.0378, 0.4089], ["Si", 0.6895, 0.8882, 0.6918], ["O", 0.0103, 0.9483, 0.2643], ["O", 0.2567, 0.0766, 0.2291], ["O", 0.5509, 0.8269, 0.5619], ["Si", 0.6763, 0.5081, 0.4], ["O", 0.8459, 0.3012, 0.71], ["Si", 0.7038, 0.4866, 0.7815], ["O", 0.5277, 0.6348, 0.7752], ["O", 0.0232, 0.6369, 0.607], ["O", 0.2309, 0.0066, 0.7228], ["Si", 0.3396, 0.347, 0.8737], ["O", 0.1387, 0.004, 0.8115], ["O", 0.7869, 0.0461, 0.3618], ["O", 0.9737, 0.3614, 0.5561], ["O", 0.8558, 0.5336, 0.6749], ["O", 0.3811, 0.9371, 0.2329], ["O", 0.2232, 0.0825, 0.3206], ["O", 0.2838, 0.8932, 0.7985], ["O", 0.4306, 0.3005, 0.9041], ["O", 0.2439, 0.6786, 0.219], ["O", 0.2644, 0.9833, 0.627], ["O", 0.3397, 0.2791, 0.3826], ["O", 0.6367, 0.2349, 0.5017], ["Si", 0.7577, 0.7821, 0.6003], ["O", 0.1284, 0.425, 0.2969], ["O", 0.8893, 0.3803, 0.4699], ["Si", 0.7323, 0.3281, 0.4589], ["Si", 0.3842, 0.8432, 0.7784], ["Si", 0.2355, 0.3664, 0.6991], ["H", 0.0189, 0.2831, 0.1858], ["H", 0.4937, 0.821, 0.308], ["H", 0.9549, 0.921, 0.2927], ["H", 0.1959, 0.5854, 0.2287], ["H", 0.236, 0.5831, 0.8778], ["H", 0.1877, 0.677, 0.8581], ["H", 0.3764, 0.5221, 0.92], ["H", 0.5138, 0.3215, 0.8884]]}, "structure_after_r2scan": {"lattice_angstrom": [[11.46, 0.0, 0.0], [-5.73, 9.924, 0.0], [0.0, 0.0, 27.987]], "sites_fractional": [["Mo", 0.0773, 0.618, 0.0604], ["Se", 0.7428, 0.2828, 0.0029], ["Se", 0.7465, 0.2847, 0.1223], ["Mo", 0.2414, 0.9478, 0.0622], ["Se", 0.9081, 0.6163, 0.0022], ["Se", 0.9118, 0.6176, 0.121], ["Mo", 0.0781, 0.1166, 0.0625], ["Se", 0.743, 0.7833, 0.0027], ["Se", 0.7445, 0.7836, 0.1218], ["Mo", 0.2435, 0.45, 0.062], ["Se", 0.9108, 0.1164, 0.0029], ["Se", 0.91, 0.117, 0.1208], ["Mo", 0.4104, 0.7846, 0.062], ["Se", 0.0779, 0.45, 0.0017], ["Se", 0.0778, 0.4549, 0.1198], ["Mo", 0.4105, 0.2842, 0.0639], ["Se", 0.0772, 0.9506, 0.0025], ["Se", 0.0757, 0.9488, 0.1218], ["Mo", 0.5782, 0.6169, 0.0627], ["Se", 0.2448, 0.2825, 0.0037], ["Se", 0.2428, 0.2846, 0.1224], ["Mo", 0.7428, 0.9492, 0.0622], ["Se", 0.412, 0.6176, 0.0034], ["Se", 0.4102, 0.6171, 0.1215], ["Mo", 0.5795, 0.1166, 0.0634], ["Se", 0.245, 0.7853, 0.0017], ["Se", 0.2413, 0.7812, 0.1208], ["Mo", 0.7434, 0.4493, 0.0626], ["Se", 0.4116, 0.1176, 0.0046], ["Se", 0.4088, 0.112, 0.1219], ["Mo", 0.9102, 0.7841, 0.0618], ["Se", 0.5763, 0.4491, 0.0039], ["Se", 0.5787, 0.4512, 0.1228], ["Mo", 0.911, 0.285, 0.0616], ["Se", 0.5777, 0.9514, 0.0029], ["Se", 0.5771, 0.9482, 0.1223], ["Si", 0.1757, 0.9608, 0.6693], ["O", 0.9318, 0.1869, 0.2882], ["O", 0.4755, 0.0216, 0.456], ["O", 0.9731, 0.3318, 0.3651], ["O", 0.6315, 0.7105, 0.4909], ["Si", 0.0288, 0.1054, 0.4688], ["O", 0.4809, 0.9508, 0.6311], ["O", 0.219, 0.8775, 0.4736], ["Si", 0.6532, 0.0369, 0.8263], ["O", 0.2664, 0.5153, 0.6896], ["Si", 0.5524, 0.6913, 0.5418], ["Si", 0.1237, 0.4507, 0.3505], ["O", 0.3062, 0.4584, 0.899], ["O", 0.7601, 0.1117, 0.7829], ["Si", 0.4177, 0.0972, 0.2139], ["O", 0.5902, 0.5661, 0.4105], ["O", 0.456, 0.9304, 0.7283], ["O", 0.0702, 0.5483, 0.7197], ["O", 0.0753, 0.611, 0.5159], ["O", 0.0838, 0.7978, 0.3622], ["O", 0.8442, 0.4868, 0.7603], ["O", 0.8802, 0.0029, 0.4484], ["O", 0.0624, 0.8032, 0.6757], ["O", 0.7334, 0.4672, 0.4478], ["Si", 0.3285, 0.5243, 0.4793], ["O", 0.6662, 0.822, 0.404], ["Si", 0.9573, 0.6792, 0.6422], ["O", 0.5295, 0.8889, 0.8106], ["O", 0.4715, 0.0527, 0.5507], ["O", 0.9719, 0.7985, 0.4461], ["O", 0.6693, 0.0231, 0.5021], ["O", 0.296, 0.7145, 0.8654], ["O", 0.1405, 0.5967, 0.3602], ["O", 0.116, 0.1967, 0.424], ["Si", 0.4695, 0.4754, 0.7748], ["O", 0.624, 0.2021, 0.7455], ["O", 0.4088, 0.1665, 0.7905], ["O", 0.3073, 0.687, 0.7625], ["Si", 0.6997, 0.7412, 0.783], ["O", 0.7041, 0.2454, 0.4104], ["O", 0.2559, 0.8054, 0.3004], ["Si", 0.3552, 0.8179, 0.2566], ["Si", 0.1157, 0.7228, 0.5565], ["O", 0.8073, 0.1122, 0.5763], ["O", 0.3969, 0.5755, 0.5322], ["Si", 0.1844, 0.093, 0.2665], ["Si", 0.5662, 0.0832, 0.5035], ["O", 0.7508, 0.0331, 0.8679], ["Si", 0.036, 0.4585, 0.5056], ["O", 0.495, 0.8366, 0.2783], ["O", 0.0909, 0.2462, 0.6995], ["O", 0.2862, 0.7412, 0.673], ["Si", 0.5672, 0.2176, 0.7977], ["O", 0.0586, 0.3236, 0.2104], ["O", 0.6308, 0.6608, 0.5839], ["O", 0.2761, 0.8099, 0.5665], ["Si", 0.8599, 0.2002, 0.336], ["Si", 0.3759, 0.9522, 0.5925], ["Si", 0.125, 0.1895, 0.65], ["Si", 0.5787, 0.6879, 0.4357], ["O", 0.0562, 0.2092, 0.6036], ["O", 0.3273, 0.3861, 0.7489], ["Si", 0.8174, 0.9478, 0.3961], ["O", 0.6559, 0.4044, 0.3579], ["O", 0.3368, 0.3948, 0.4597], ["O", 0.4887, 0.1548, 0.3495], ["Si", 0.0864, 0.0855, 0.838], ["O", 0.9773, 0.9943, 0.8815], ["O", 0.5805, 0.4485, 0.7473], ["Si", 0.7424, 0.166, 0.7314], ["Si", 0.3457, 0.1454, 0.3613], ["Si", 0.8522, 0.9823, 0.8482], ["O", 0.2331, 0.4296, 0.3798], ["O", 0.0957, 0.0382, 0.6539], ["O", 0.83, 0.6447, 0.3758], ["Si", 0.2761, 0.0223, 0.7781], ["Si", 0.4437, 0.8571, 0.6775], ["O", 0.7456, 0.8324, 0.8303], ["O", 0.2868, 0.3068, 0.6538], ["O", 0.0069, 0.1856, 0.5115], ["O", 0.5851, 0.1271, 0.8388], ["Si", 0.7179, 0.9691, 0.5479], ["Si", 0.964, 0.2183, 0.5627], ["O", 0.1765, 0.23, 0.2698], ["O", 0.4452, 0.4282, 0.8296], ["O", 0.7354, 0.2238, 0.3223], ["O", 0.9618, 0.079, 0.8069], ["Si", 0.3293, 0.9461, 0.432], ["O", 0.3172, 0.8369, 0.3927], ["O", 0.5425, 0.7945, 0.6817], ["Si", 0.0774, 0.2909, 0.2646], ["O", 0.4203, 0.6458, 0.4415], ["O", 0.7685, 0.6477, 0.7922], ["Si", 0.2605, 0.325, 0.4098], ["Si", 0.9551, 0.7888, 0.3884], ["O", 0.7773, 0.88, 0.6446], ["O", 0.1036, 0.0298, 0.4906], ["O", 0.5589, 0.2169, 0.222], ["Si", 0.0834, 0.8809, 0.4869], ["Si", 0.2292, 0.6211, 0.7123], ["O", 0.7273, 0.0464, 0.6955], ["O", 0.8154, 0.8997, 0.5542], ["Si", 0.6467, 0.2585, 0.3585], ["O", 0.0509, 0.8145, 0.5395], ["O", 0.653, 0.3704, 0.8191], ["Si", 0.9099, 0.4664, 0.7128], ["O", 0.1703, 0.4747, 0.4802], ["O", 0.7507, 0.8406, 0.737], ["Si", 0.1988, 0.7569, 0.3533], ["O", 0.866, 0.7261, 0.6136], ["O", 0.1981, 0.2331, 0.8544], ["O", 0.9169, 0.9016, 0.3701], ["O", 0.2883, 0.0485, 0.4074], ["Si", 0.7028, 0.8931, 0.6912], ["O", 0.0379, 0.9624, 0.2573], ["O", 0.2808, 0.1039, 0.2227], ["O", 0.5695, 0.8362, 0.5599], ["Si", 0.699, 0.5196, 0.3985], ["O", 0.8575, 0.3065, 0.7072], ["Si", 0.716, 0.4916, 0.7794], ["O", 0.5383, 0.6391, 0.7761], ["O", 0.0425, 0.646, 0.6047], ["O", 0.2467, 0.0136, 0.721], ["Si", 0.3417, 0.353, 0.8729], ["O", 0.1527, 0.0115, 0.8093], ["O", 0.8072, 0.0608, 0.3653], ["O", 0.9959, 0.372, 0.5552], ["O", 0.87, 0.5392, 0.6711], ["O", 0.378, 0.9418, 0.2223], ["O", 0.2487, 0.0796, 0.3163], ["O", 0.2982, 0.9008, 0.7971], ["O", 0.4117, 0.2928, 0.9079], ["O", 0.2859, 0.6844, 0.2235], ["O", 0.2806, 0.99, 0.6252], ["O", 0.3513, 0.2839, 0.3775], ["O", 0.6567, 0.2462, 0.5006], ["Si", 0.7758, 0.7911, 0.5994], ["O", 0.1435, 0.4341, 0.2935], ["O", 0.9099, 0.3893, 0.4693], ["Si", 0.7537, 0.3391, 0.4578], ["Si", 0.3951, 0.8447, 0.7785], ["Si", 0.2488, 0.3707, 0.7], ["H", 0.9916, 0.2498, 0.1915], ["H", 0.5348, 0.8939, 0.3055], ["H", 0.9716, 0.9369, 0.2822], ["H", 0.2456, 0.5985, 0.2396], ["H", 0.2814, 0.6252, 0.8717], ["H", 0.2093, 0.707, 0.8694], ["H", 0.3671, 0.5167, 0.9234], ["H", 0.501, 0.3123, 0.8995]]}, "definitions": "The barrier for holes is the channel's valence edge less the insulator's, and that for electrons is the insulator's conduction edge less the channel's. By our own rule, the glass's valence edge passes over one filled level for every 20 anions, which in oxides usually puts it 0.2 to 0.7 eV under the highest, and with nitrogen can put it further. Its conduction edge passes over up to as many empty levels that are spread over fewer than ten atoms.", "run_times": ["r²SCAN and HSE06 on the channel in our DFT code, 2 runs (3 to 12 atoms): 10 to 58 s each on 16 vCPUs (AMD EPYC).", "melt, quench and vibrations of the glass with PET-MAD, 6 runs (117 atoms): 2,438 to 2,602 s each on 4 vCPUs (AMD EPYC).", "r²SCAN relaxation of the glass in our DFT code, 6 runs (117 atoms): 114 to 294 s each on 16 vCPUs (AMD EPYC, Intel Xeon).", "levels of the glass in our DFT code, once with HSE06 and twice with dielectric-dependent PBE0, 6 runs (117 atoms): 205 to 374 s each on 16 vCPUs (AMD EPYC, Intel Xeon).", "melt and quench of the film with PET-MAD, 16 runs (150 atoms): 1,723 to 2,804 s each on 4 vCPUs (AMD EPYC).", "relaxation of the sheet on the film with PET-MAD and D3, 16 runs (186 atoms): 234 to 992 s each on 4 vCPUs (AMD EPYC, Intel Xeon).", "r²SCAN+rVV10 relaxation of the stack in our DFT code, 16 runs (186 atoms): 71 to 304 s each on 16 vCPUs (AMD EPYC, Intel Xeon)."]}